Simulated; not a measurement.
{"formula": "MgNiSi3", "space_group": "Cmmm", "property": "plasma frequency and Fermi velocity", "method": {"name": "r²SCAN", "program": "The DFT code and BoltzTraP2 26.3.1", "known_error": "In our tests on 28 metals, its plasma frequencies missed the measured ones by 13% in the median and were mostly too high, most of all in the magnets Fe and FeSn, at 1.7 and 2.6 times the measured."}, "notes": ["BoltzTraP2 interpolated the bands from 624 irreducible k-points. The sums over the Fermi surface are at 300 K, without spin–orbit coupling. The plasma frequency is Drude's, unscreened. All electrons are taken to have one mean free path λ, which isn't calculated. Correlations that make electrons heavier are left out."], "values": {"plasma_frequency_eV": 4.8, "rms_fermi_velocity_1e5_m_per_s": 7.76, "resistivity_times_mean_free_path_1e-16_ohm_m2": 17.6, "lowest_plasma_frequency_eV": 2.22, "highest_plasma_frequency_eV": 5.85, "resistivity_times_mean_free_path_along_best_axis_1e-16_ohm_m2": 12.2, "resistivity_times_mean_free_path_along_worst_axis_1e-16_ohm_m2": 63.7}, "structure": {"cell": {"a": 3.775, "b": 21.094, "c": 3.844}, "sites": [["Mg", "4i", 0, 0.1638, 0], ["Ni", "4j", 0, 0.3872, 0.5], ["Si", "4i", 0, 0.4442, 0], ["Si", "4j", 0, 0.0556, 0.5], ["Si", "4j", 0, 0.2821, 0.5]], "relaxed_in": "r²SCAN", "starting_structure": "a calculated one from the Alexandria database"}, "ground_state": {"method": "r²SCAN", "program": "dft", "energy_above_hull_meV_per_atom": 71, "magnetic_order": "none"}, "notes_on_the_results": {"notes": ["The plasma frequency is 5.85 eV along c, 5.47 along a and 2.22 along b, with a root mean square of 4.80. On their own k-mesh, these sums have 0.22 states per eV and atom at the Fermi level.", "The resistivity times λ is 12.2 × 10⁻¹⁶ Ω m² along c, 13.9 along a and 63.7 along b, with a harmonic mean of 17.6."]}, "run_times": {"this_property": ["r²SCAN single point with band energies, 5 runs (10 atoms, 384 k-points): from 7 s (bands at 108 k-points) to 14 s (bands at 320 k-points) on 16 vCPUs (AMD EPYC), summing to 58 s.", "BoltzTraP2, band interpolation and Boltzmann transport, 3 runs (10 atoms, 5 bands): from 6 s (108 irreducible k-points) to 6 s (624 irreducible k-points) on 4 vCPUs (AMD EPYC), summing to 18 s.", "Together these used 17 vCPU-minutes."]}}